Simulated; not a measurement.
{"formula": "Cs3Tm3PuS8", "space_group": "R-3m", "property": "magnetic ground state among collinear orders", "method": {"name": "r²SCAN+rVV10", "program": "our DFT code", "known_error": "On compounds of Ce, Yb and the actinides in our tests, it told rightly whether a magnet has a net moment or is an antiferromagnet in 29 of 41, and gave moments to 30 of 43 that have no magnetic order."}, "notes": ["The moments are spins alone, and a site's is that within a sphere whose radius is about 0.4 of its atom's shortest bond.", "A label such as S2 counts that element's sites, in the structure's order.", "The values with spin–orbit coupling rest on a further run, with no atom moved and the spins started along c. All the others leave it out. That run, and the one without it on the same k-points, are VASP's in r²SCAN, since our DFT code can't add it with our PAW files that hold 4f electrons in the core. VASP's hold them there too. A small change in an actinide's spin doesn't show that the coupling matters little.", "Tm is calculated as trivalent, with its 4f electrons held in the core, so their moment and levels are left out. Its PAW file is pslibrary's, regenerated with an added f projector that was set by agreement with VASP.", "Tm's empty 4f level may really lie below the conduction band, and narrow the gap.", "A partly filled 5f shell has several states in r²SCAN, and a calculation can end in one that is up to 0.1 eV per atom above the lowest, with another gap and another ranking of the magnetic orders.", "The moments on plutonium are the spins alone, without the orbital moment, which opposes the spin and is usually as large or larger. The real moments on plutonium, and their order, may be quite different, or they may vanish.", "r²SCAN puts the filled 5f levels of plutonium too high and the empty ones too low, so the real gap may be much wider than r²SCAN's.", "The ground state's values with spin–orbit coupling are our DFT code's without it, plus the changes that VASP finds in r²SCAN, since our DFT code can't add it with our PAW files that hold 4f electrons in the core."], "caution": "Some of these results are doubtful; see the notes after them.", "structure": {"cell": {"a": 7.932, "c": 24.352}, "sites": [["Cs", "9d", 0.5, 0, 0.5], ["Tm", "9e", 0.5, 0, 0], ["Pu", "3a", 0, 0, 0], ["S", "6c", 0, 0, 0.2739], ["S", "18h", 0.1664, 0.8336, 0.0593]], "relaxed_in": "r²SCAN+rVV10", "starting_structure": "a calculated one from the Alexandria database"}, "values": {"magnetic_order_without_4f_moments": "ferromagnetic", "kind_of_order_is_decided_in_this_method": false, "net_moment_without_4f_moments_μB_per_formula_unit": 4.0, "magnetisation_without_4f_moments_T": 0.11, "site_moments_without_4f_moments_μB": {"Pu": 4.0, "S2": -0.04}, "with_spin_orbit": {"sizes_of_spin_moments_without_4f_moments_μB": {"Pu": 3.84}, "net_spin_moment_without_4f_moments_μB_per_formula_unit": 3.85}, "without_it_on_the_same_k_points": {"sizes_of_spin_moments_without_4f_moments_μB": {"Pu": 4.15}, "net_spin_moment_without_4f_moments_μB_per_formula_unit": 4.0}, "list_of_orders_from_another_structure_or_filling": [{"order": "spins opposed in 2/3 of the Pu–Pu pairs at 7.96 Å and 2/3 at 9.30 Å", "energy_meV_per_magnetic_atom": -94}, {"order": "spins opposed in 2/3 of the Pu–Pu pairs at 7.96 Å and 1/3 at 9.30 Å", "energy_meV_per_magnetic_atom": -94}, {"order": "spins opposed in none of the Pu–Pu pairs at 7.96 Å and all at 9.30 Å", "energy_meV_per_magnetic_atom": -0.1}, {"order": "parallel spins", "energy_meV_per_magnetic_atom": 0}]}, "ground_state": {"method": "r²SCAN+rVV10", "program": "our DFT code", "energy_above_hull_meV_per_atom": 5}, "notes_on_the_results": {"notes": ["By their coarse meshes of k-points, the list's energies can be several meV off.", "The magnetic order is undecided, since the lowest states are too close to rank with confidence. One of them has opposed spins and no net moment, and the values are for another.", "This is the lowest state found from four collinear starts. The list's distances and energies, per Pu, are from rougher runs with fewer k-points, on the structure to which parallel spins first relaxed. With the two compared states relaxed and with the full k-points, the best other state lies 0.5 meV per Pu higher. The gap depends on the order: in r²SCAN+rVV10 and on the same k-points, another state, with opposed spins and no net moment, has a gap that is 0.14 eV wider.", "Parallel spins gain 103 meV per Pu by a distortion that changes the crystal's symmetry, to which an opposed order led, and the comparison allows for that. Much of that gain may come from another filling of the f orbitals, and not from the atoms' moves.", "The list is from before parallel spins gained 103 meV per Pu, so its differences hold much of that gain, and aren't couplings of the spins.", "The ground state's band edges weren't searched for again with spin–orbit coupling, so its gap with that may be too wide."]}}